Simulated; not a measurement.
{"formula": "NaSi2O4(OH)·H2O", "space_group": "Fdd2", "property": "electric field gradients and quadrupole couplings", "method": {"name": "r²SCAN", "program": "dft", "known_error": "In our tests on 74 crystals, 83 quadrupole couplings of various elements lay typically 10% from the measured ones, and within 25% four times in five, though small ones can be far off."}, "notes": ["The gradients are for atoms at rest. Vzz is the tensor's principal value of largest size. A coupling is the size of eQVzz/h, for the isotope's tabulated quadrupole moment Q (Stone, IAEA, INDC(NDS)-0833, 2021). A site's number counts its element's sites in the structure's order.", "Our tests had no ²H. Where water or a CH₃, NH₃ or NH₄ group turns, a measured coupling is an average, and can be far smaller.", "The remaining notes are on the crystal's structure and ground state.", "The gap in r²SCAN is typically 20 to 30% too narrow, by our tests."], "caution": "Some of these results are doubtful; see the notes after them.", "values": {"sites": {"Na": {"Vzz_1e21_V_per_m2": -0.9, "asymmetry": 0.13, "Vzz_axis": "towards a neighbouring O", "isotope": "23Na", "quadrupole_coupling_size_MHz": 2.25, "highest_NQR_line_MHz": 1.13}, "H1": {"Vzz_1e21_V_per_m2": 3.93, "asymmetry": 0.11, "isotope": "2H", "quadrupole_coupling_size_MHz": 0.272, "highest_NQR_line_MHz": 0.211}, "H2": {"Vzz_1e21_V_per_m2": 3.11, "asymmetry": 0.13, "isotope": "2H", "quadrupole_coupling_size_MHz": 0.215, "highest_NQR_line_MHz": 0.168}, "H3": {"Vzz_1e21_V_per_m2": 1.99, "asymmetry": 0.12, "isotope": "2H", "quadrupole_coupling_size_MHz": 0.137, "highest_NQR_line_MHz": 0.107}, "Si1": {"Vzz_1e21_V_per_m2": -3.53, "asymmetry": 0.2}, "Si2": {"Vzz_1e21_V_per_m2": -1.74, "asymmetry": 0.43}, "O1": {"Vzz_1e21_V_per_m2": -13.2, "asymmetry": 0.87, "isotope": "17O", "quadrupole_coupling_size_MHz": 8.17, "highest_NQR_line_MHz": 2.21}, "O2": {"Vzz_1e21_V_per_m2": 7.98, "asymmetry": 0.45, "isotope": "17O", "quadrupole_coupling_size_MHz": 4.94, "highest_NQR_line_MHz": 1.43}, "O3": {"Vzz_1e21_V_per_m2": 4.26, "asymmetry": 0.33, "isotope": "17O", "quadrupole_coupling_size_MHz": 2.64, "highest_NQR_line_MHz": 0.775}, "O4": {"Vzz_1e21_V_per_m2": 9.15, "asymmetry": 0.19, "isotope": "17O", "quadrupole_coupling_size_MHz": 5.67, "highest_NQR_line_MHz": 1.69}, "O5": {"Vzz_1e21_V_per_m2": 8.07, "asymmetry": 0.33, "isotope": "17O", "quadrupole_coupling_size_MHz": 5.0, "highest_NQR_line_MHz": 1.47}, "O6": {"Vzz_1e21_V_per_m2": 9.28, "asymmetry": 0.61, "isotope": "17O", "quadrupole_coupling_size_MHz": 5.75, "highest_NQR_line_MHz": 1.62}}}, "structure": {"cell": {"a": 15.942, "b": 18.212, "c": 7.116}, "sites": [["Na", "16b", 0.1104, 0.0119, 0], ["H", "16b", 0.0038, 0.38, 0.6067], ["H", "16b", 0.0158, 0.3866, 0.389], ["H", "16b", 0.0888, 0.4255, 0.171], ["Si", "16b", 0.0249, 0.1588, 0.5127], ["Si", "16b", 0.1038, 0.2734, 0.7589], ["O", "16b", 0.0086, 0.4153, 0.5056], ["O", "16b", 0.0147, 0.3139, 0.8097], ["O", "16b", 0.0431, 0.3536, 0.1706], ["O", "16b", 0.0785, 0.0862, 0.4553], ["O", "16b", 0.0919, 0.2246, 0.5683], ["O", "16b", 0.1196, 0.4745, 0.1869]], "relaxed_in": "r²SCAN", "starting_structure": "a measured one from the Crystallography Open Database"}, "ground_state": {"method": "r²SCAN", "program": "dft", "energy_above_hull_meV_per_atom": 0, "magnetic_order": "none"}, "notes_on_the_results": {"notes": ["Where the asymmetry is near 1, Vzz's sign and axis say little."]}, "run_times": {"this_property": ["r²SCAN single point with electric field gradients (48 atoms, 81 k-points): 11 s on 16 vCPUs (AMD EPYC)."]}}